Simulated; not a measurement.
{"formula": "Tb9Sb5O5", "space_group": "P4/n", "property": "plasma frequency and Fermi velocity", "method": {"name": "r²SCAN", "program": "Our DFT code and BoltzTraP2 26.3.1", "known_error": "In our tests on 28 metals, its plasma frequencies missed the measured ones by 13% in the median and were mostly too high, most of all in the magnets Fe and FeSn, at 1.7 and 2.6 times the measured."}, "notes": ["BoltzTraP2 interpolated the bands from 5445 irreducible k-points. The sums over the Fermi surface are at 300 K, without spin–orbit coupling. The plasma frequency is Drude's, unscreened. All electrons are taken to have one mean free path λ, which isn't calculated. Correlations that make electrons heavier are left out.", "The remaining notes are on the crystal's structure and ground state.", "Tb is calculated as trivalent, with its 4f electrons held in the core, so their moment and levels are left out. Its PAW file is pslibrary's, regenerated with an added f projector that was set by agreement with VASP.", "The ground state's values with spin–orbit coupling are our DFT code's without it, plus the changes that VASP finds in r²SCAN, since our DFT code can't add it with our PAW files that hold 4f electrons in the core."], "caution": "Some of these results are doubtful; see the notes after them.", "structure": {"origin_choice": 2, "cell": {"a": 9.878, "c": 8.888}, "sites": [["Tb", "2c", 0.25, 0.25, 0.172], ["Tb", "8g", 0.0241, 0.1674, 0.5015], ["Tb", "8g", 0.0449, 0.6461, 0.1587], ["Sb", "2c", 0.25, 0.25, 0.8186], ["Sb", "8g", 0.0542, 0.6541, 0.8017], ["O", "2c", 0.25, 0.25, 0.4353], ["O", "8g", 0.0246, 0.6298, 0.413]], "relaxed_in": "r²SCAN", "starting_structure": "a measured one from the Crystallography Open Database"}, "values": {"plasma_frequency_eV": 2.24, "rms_fermi_velocity_1e5_m_per_s": 4.34, "resistivity_times_mean_free_path_1e-16_ohm_m2": 46.5, "lowest_plasma_frequency_eV": 1.08, "highest_plasma_frequency_eV": 2.63, "resistivity_times_mean_free_path_along_best_axis_1e-16_ohm_m2": 34.7, "resistivity_times_mean_free_path_along_worst_axis_1e-16_ohm_m2": 146}, "ground_state": {"method": "r²SCAN", "program": "our DFT code", "energy_above_hull_meV_per_atom": 0, "magnetic_order_without_4f_moments": "none"}, "notes_on_the_results": {"notes": ["The plasma frequency is 2.63 eV in the ab plane and 1.08 along c, with a root mean square of 2.24. On their own k-mesh, these sums have 0.23 states per eV and atom at the Fermi level.", "The resistivity times λ is 34.7 × 10⁻¹⁶ Ω m² in the ab plane and 146 along c, with a harmonic mean of 46.5.", "These figures aren't quite converged: between the two densest k-meshes that were used, the lowest, the middle and the highest plasma frequency differ by 0.01, 0.09 and 0.09 eV, and their root mean square by 3%."]}, "run_times": {"this_property": ["Our DFT code, r²SCAN single point with band energies, 18 runs (38 atoms, 54 k-points): from 21 s (bands at 20 k-points) to 21 min (bands at 1,089 k-points) on 16 vCPUs, summing to 80 min.", "BoltzTraP2, band interpolation and Boltzmann transport, 6 runs (38 atoms, 7 bands): from 2 s (20 irreducible k-points) to 22 s (1,911 irreducible k-points) on 4 vCPUs (AMD EPYC), summing to 35 s.", "BoltzTraP2, band interpolation and Boltzmann transport (38 atoms, 7 bands, 5,445 irreducible k-points): 1.8 min on 32 vCPUs (Intel Xeon).", "Together these used 22 vCPU-hours."]}}